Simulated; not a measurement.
{"formula": "ErVO4", "space_group": "I4_1/amd", "property": "the elastic constants, and the bulk, shear and Young's moduli", "method": {"name": "small strains, starting from the crystal as relaxed in revPBE+D3", "program": "our DFT code", "run_in": "revPBE+D3", "as_run": ["Our DFT code strained the relaxed crystal, in revPBE+D3."], "in_general": "The cell is strained slightly along each independent direction, its atoms are relaxed, and the elastic constants are read from the stresses, in the ground state's own method and magnetic order. The moduli are Hill's means for a dense polycrystal at 0 K. They say how a perfect crystal gives at first, and nothing of when it yields or breaks. Our DFT code, VASP or ABINIT gives the forces and stresses, and our own scripts fit the constants to them. Outside our DFT code they also relax the atoms, and they correct VASP's stress for its cutoff.", "caveats": ["Our PAW files hold the 4f electrons of Er in the core, as those of a trivalent ion, so its 4f moments and levels are left out unless a method treats that shell by name."]}, "notes": ["Our DFT code strained the relaxed crystal, in revPBE+D3."], "caution": "Some of these results are doubtful; see the notes after them.", "values": {"bulk_modulus_in_GPa": 138, "shear_modulus_in_GPa": 52, "Young's_modulus_in_GPa": 139}, "structure": {"origin_choice": 2, "cell": {"a": 7.088, "c": 6.265}, "sites": [["Er", "4a", 0, 0.75, 0.125], ["V", "4b", 0, 0.25, 0.375], ["O", "16h", 0, 0.0637, 0.2002]], "relaxed_in": "revPBE+D3", "starting_structure": "a measured one from the Crystallography Open Database"}, "notes_on_the_results": {"notes": ["Elastic constants in GPa (atoms relaxed under strains of about 1%, x along a and y in the plane of a and b): C₁₁ = 256, C₁₂ = 50.6, C₁₃ = 85.3, C₃₃ = 301, C₄₄ = 46.2, C₆₆ = 18.8.", "A polycrystal, by Hill's mean: bulk modulus 138 GPa, shear modulus 52.2 GPa, Young's modulus 139 GPa, Poisson's ratio 0.33. The crystal is so anisotropic that the mean is only a rough guide, since Reuss's and Voigt's bounds put the shear modulus between 42.7 and 61.7 GPa."]}, "run_times": {"this_calculation": ["Our DFT code, revPBE+D3 relaxation in a fixed cell for the elastic constants, 4 runs (12 atoms, 5×5×5 k-mesh): from 10 s (4 steps) to 41 s (6 steps) on 4 vCPUs, summing to 90 s."]}}